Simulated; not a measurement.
{"material": "amorphous SiO₂/largely crystalline HfO₂ with an oxide layer of 75% V and 25% Sn", "family": "dipole layers between amorphous silica and largely crystalline hafnia", "design": {"dopant": "Sn", "codopant": "V", "share": 75}, "added_cations_1e14_per_cm2": {"Sn": 1.81, "V": 5.44}, "method": "Learned potentials made this structure. NEP89 quenched the two films, and PET-MAD relaxed them, and then, with every mass set to 25 u, melted the middle of the stack at 5000 K, held it at 3200 K for 4.5 ps, cooled it to 1400 K in 9 ps and then to 100 K, and relaxed it. r²SCAN at 500 eV (PAW, Γ point, dipole correction) then relaxed it for up to 12 steps, towards 0.12 eV/Å. Atoms tagged 0 stayed where the potentials put them, and those tagged 2 moved as one body. The undoped stacks' and crystalline oxides' values were calculated beforehand in the DFT code, with the same PAW files. A threshold shift is the vacuum step of a blank, which is the same stack with a layer of HfO₂, less this stack's.", "check_against_measurements": "This method missed its check: for six elements, differences between mean shifts were 0.32 V off, where 0.25 was allowed and predicting no change gives 0.44. That supports a large change's direction, and not its size. The other quantities are unchecked. No measured shift was compared for Sn. No measured shift was compared for V.", "limits": "There is no silicon channel, gate metal or fixed charge, and the layer was put at the interface by hand. The potentials have no explicit long-range electrostatics. PET-MAD's energies favour large dipoles more than r²SCAN's do, so it probably exaggerates differences between layers. The slab's free faces can set its gap. The melt's height is fixed by an assumed volume for each oxide, which the added thickness mostly repeats.", "note": "This is one small glass. Its step scatters from glass to glass by 0.6 to 1.2 V, depending on the layer, so only the mean of many is a prediction. A state's shares are as the DFT code divides it among the atoms, and another division would give other shares.", "zero_of_the_shifts": "The blank only adds HfO₂ to HfO₂, which should shift nothing, yet its vacuum step lies 0.26 ± 0.05 V from that of the stack with no layer, for an unknown cause. So the zero of these shifts is unsure by about that much, and those from the blank were mostly more negative than the measured ones. This layer's mean shift is negative from the blank and positive from the stack with no layer, so the calculation doesn't show which way it moves a threshold.", "threshold_shift_of_all_cells_V": {"mean": -0.144, "standard_error": 0.078, "cells": 119, "mean_from_the_stack_with_no_layer": 0.134}, "r2SCAN": {"vacuum_step_hafnia_less_silica_eV": -2.627, "slab_gap_eV": 0.8, "highest_filled_state_shares": {"O": 0.96, "Si": 0.04, "Hf": 0.0, "V": 0.0, "Sn": 0.0}, "lowest_empty_state_shares": {"O": 0.29, "Si": 0.01, "Hf": 0.0, "V": 0.69, "Sn": 0.0}, "threshold_shift_V": 1.009, "largest_force_left_eV_per_angstrom": 0.076, "dopants": {"Sn": {"effective_coordination_number": 4.84, "oxygen_bond_angstrom": 1.998, "share_of_its_oxygens_on_Si": 0.22, "share_of_its_oxygens_on_Hf": 0.33}, "V": {"effective_coordination_number": 4.01, "oxygen_bond_angstrom": 1.729, "share_of_its_oxygens_on_Si": 0.25, "share_of_its_oxygens_on_Hf": 0.46}}, "Si_O_Si_bridges": 43, "oxygens_on_one_Si": 11, "O_O_bonds": 0}, "structure_from_the_learned_potentials": {"cell_angstrom": [10.5, 10.5, 30.0], "elements": "O O O O O O Si Si O Si Si O Si Si O O O Si O O O O O Si O Si O O O O O O Si O O Si Si Si O Si O O O O Si O O O Si O O Si Si Si O Si O O O Si O Si O O O Si O O O Si O O O Hf O Hf O O Hf O O O O O Hf Hf O O O O O O Hf O Hf O O O O Hf O O O O O O Hf Hf Hf Hf O O Hf O O O Hf Hf O O O Hf O O O Hf Hf Hf O Hf O O O Hf Hf O O Hf O O O O O Hf O O V O O V V O O O O V O O O Sn O O O Sn V O O O O O V", "tags": "010010110101110000001111100001100101110110010101000011100010001111111111211221122212122212112112111122211112121122222122212122222121121112112111111111111111111111111111111", "positions_angstrom": [[6.141, 8.973, 7.469], [0.751, 3.483, 12.978], [9.391, 1.949, 9.228], [10.166, 5.298, 6.422], [0.85, 7.646, 9.969], [6.963, 2.756, 8.581], [8.319, 3.218, 9.404], [0.407, 2.271, 13.97], [1.742, 6.793, 5.65], [4.394, 8.715, 10.65], [8.683, 5.002, 7.029], [8.693, 0.392, 11.328], [8.527, 5.224, 11.343], [3.454, 2.184, 14.536], [5.403, 3.307, 6.623], [3.148, 7.397, 7.827], [1.824, 9.548, 8.152], [3.17, 6.574, 6.423], [3.683, 3.306, 8.601], [4.172, 9.455, 9.218], [7.735, 4.112, 15.481], [6.891, 5.857, 18.092], [0.623, 8.556, 12.362], [3.605, 3.456, 10.224], [5.128, 7.32, 10.317], [0.199, 6.823, 6.173], [8.494, 9.266, 6.745], [4.538, 7.1, 5.694], [6.724, 8.22, 5.173], [4.13, 1.695, 13.169], [3.94, 1.93, 10.671], [7.877, 6.436, 6.807], [0.592, 8.653, 8.739], [2.121, 3.828, 10.765], [10.077, 9.801, 9.222], [9.019, 0.421, 9.716], [2.149, 9.095, 12.472], [8.616, 9.988, 17.476], [7.638, 0.006, 8.983], [0.307, 7.215, 11.445], [10.157, 4.477, 18.136], [3.407, 5.007, 6.674], [8.854, 4.558, 8.602], [3.062, 8.244, 11.441], [5.357, 8.448, 6.112], [7.774, 1.503, 13.84], [4.016, 9.436, 6.454], [5.216, 2.896, 18.922], [8.147, 7.855, 5.963], [7.968, 3.675, 6.343], [6.979, 1.038, 6.635], [7.304, 10.127, 7.456], [3.852, 0.821, 11.812], [5.593, 5.765, 10.093], [8.225, 9.524, 13.59], [4.506, 4.257, 7.59], [0.11, 7.644, 7.575], [5.345, 5.358, 8.503], [9.246, 6.816, 11.411], [3.329, 9.028, 7.902], [9.567, 7.525, 5.195], [6.842, 2.643, 6.971], [7.101, 5.822, 10.663], [7.36, 6.958, 15.155], [4.873, 10.051, 11.565], [8.761, 0.412, 12.932], [4.628, 4.613, 10.79], [2.966, 2.207, 17.632], [7.933, 3.606, 10.923], [0.943, 4.46, 11.671], [10.26, 0.926, 13.308], [3.779, 3.703, 14.972], [10.386, 3.5, 24.825], [0.375, 6.147, 17.503], [0.026, 7.782, 21.082], [10.384, 10.19, 23.299], [5.135, 9.072, 23.012], [5.28, 7.918, 19.058], [5.533, 6.898, 20.79], [5.134, 6.35, 22.813], [5.135, 3.821, 23.003], [6.882, 3.501, 24.822], [3.406, 10.406, 21.066], [8.634, 9.076, 23.007], [5.166, 1.338, 20.701], [6.884, 4.939, 23.293], [10.387, 6.306, 24.765], [10.382, 1.057, 24.776], [3.419, 2.457, 20.782], [1.634, 9.071, 23.008], [10.239, 5.057, 20.925], [2.95, 5.078, 21.213], [1.634, 7.598, 24.396], [10.453, 10.423, 21.107], [3.29, 4.093, 19.47], [8.635, 3.826, 23.01], [8.578, 3.111, 19.373], [1.856, 5.656, 18.967], [4.126, 8.757, 17.214], [3.645, 9.134, 19.304], [5.142, 1.1, 22.815], [8.634, 6.353, 22.81], [3.381, 8.746, 24.827], [6.814, 0.094, 21.194], [1.382, 3.099, 19.515], [10.226, 2.372, 21.007], [6.042, 7.486, 17.201], [1.634, 2.352, 24.401], [8.795, 6.761, 20.71], [5.134, 7.6, 24.399], [3.605, 7.731, 20.884], [4.851, 0.331, 18.865], [10.387, 4.937, 23.293], [3.385, 6.304, 24.768], [1.639, 6.348, 22.811], [10.383, 8.748, 24.824], [3.384, 10.185, 23.298], [0.047, 9.171, 19.455], [6.884, 6.307, 24.768], [6.885, 8.749, 24.825], [8.636, 1.105, 22.816], [1.611, 1.417, 20.784], [1.636, 3.818, 23.006], [8.688, 0.112, 19.025], [3.386, 3.498, 24.824], [3.385, 4.936, 23.294], [8.634, 7.603, 24.395], [5.136, 2.353, 24.398], [3.387, 1.056, 24.768], [6.73, 4.25, 19.335], [1.63, 1.098, 22.818], [7.204, 5.317, 21.015], [7.256, 7.897, 20.838], [6.885, 10.191, 23.3], [8.39, 1.334, 20.694], [7.382, 8.962, 17.283], [5.0, 5.205, 19.87], [8.635, 2.352, 24.402], [1.852, 1.916, 14.656], [6.755, 2.59, 20.861], [6.889, 1.058, 24.776], [4.746, 6.432, 15.845], [2.028, 5.932, 16.187], [1.841, 6.734, 20.707], [0.215, 1.77, 17.294], [9.798, 5.898, 15.711], [1.622, 1.054, 17.446], [2.687, 8.839, 13.976], [9.749, 2.697, 15.061], [6.902, 8.388, 14.078], [3.57, 5.222, 16.02], [9.683, 7.139, 18.846], [10.049, 4.554, 10.911], [2.361, 0.166, 12.037], [1.245, 6.01, 12.085], [10.232, 3.743, 19.742], [10.069, 9.292, 17.459], [4.198, 1.039, 15.552], [1.804, 8.236, 19.143], [3.633, 9.501, 15.489], [6.566, 2.231, 16.437], [6.271, 7.78, 12.786], [1.946, 10.286, 16.359], [4.914, 1.679, 17.365], [8.075, 2.11, 15.432], [8.449, 5.185, 13.116], [8.511, 0.653, 16.291], [3.9, 4.64, 17.516], [1.61, 0.234, 19.086], [5.622, 9.08, 15.029], [8.394, 5.489, 14.809]]}, "structure_after_r2SCAN": {"cell_angstrom": [10.5, 10.5, 30.0], "elements": "O O O O O O Si Si O Si Si O Si Si O O O Si O O O O O Si O Si O O O O O O Si O O Si Si Si O Si O O O O Si O O O Si O O Si Si Si O Si O O O Si O Si O O O Si O O O Si O O O Hf O Hf O O Hf O O O O O Hf Hf O O O O O O Hf O Hf O O O O Hf O O O O O O Hf Hf Hf Hf O O Hf O O O Hf Hf O O O Hf O O O Hf Hf Hf O Hf O O O Hf Hf O O Hf O O O O O Hf O O V O O V V O O O O V O O O Sn O O O Sn V O O O O O V", "tags": "010010110101110000001111100001100101110110010101000011100010001111111111211221122212122212112112111122211112121122222122212122222121121112112111111111111111111111111111111", "positions_angstrom": [[6.141, 8.973, 7.469], [0.898, 3.473, 13.006], [9.391, 1.949, 9.228], [10.166, 5.298, 6.422], [0.906, 7.651, 9.956], [6.963, 2.756, 8.581], [8.329, 3.204, 9.384], [0.667, 2.18, 13.916], [1.742, 6.793, 5.65], [4.499, 8.64, 10.579], [8.683, 5.002, 7.029], [8.762, 0.376, 11.314], [8.65, 5.162, 11.284], [3.74, 2.017, 14.42], [5.403, 3.307, 6.623], [3.148, 7.397, 7.827], [1.824, 9.548, 8.152], [3.17, 6.574, 6.423], [3.683, 3.306, 8.601], [4.172, 9.455, 9.218], [8.022, 3.951, 15.394], [7.246, 5.633, 17.958], [0.771, 8.492, 12.37], [3.725, 3.39, 10.221], [5.266, 7.274, 10.278], [0.199, 6.823, 6.173], [8.494, 9.266, 6.745], [4.538, 7.1, 5.694], [6.724, 8.22, 5.173], [4.395, 1.568, 13.044], [4.082, 1.843, 10.585], [7.877, 6.436, 6.807], [0.592, 8.653, 8.739], [2.266, 3.738, 10.828], [10.077, 9.801, 9.222], [9.028, 0.42, 9.694], [2.31, 9.0, 12.42], [8.954, 9.756, 17.299], [7.638, 0.006, 8.983], [0.415, 7.176, 11.425], [10.517, 4.223, 17.948], [3.407, 5.007, 6.674], [8.854, 4.558, 8.602], [3.173, 8.144, 11.362], [5.357, 8.448, 6.112], [8.034, 1.431, 13.815], [4.016, 9.436, 6.454], [5.506, 2.61, 18.805], [8.147, 7.855, 5.963], [7.968, 3.675, 6.343], [6.979, 1.038, 6.635], [7.304, 10.127, 7.456], [4.036, 0.712, 11.706], [5.698, 5.71, 10.075], [8.543, 9.442, 13.567], [4.506, 4.257, 7.59], [0.11, 7.644, 7.575], [5.345, 5.358, 8.503], [9.363, 6.75, 11.395], [3.329, 9.028, 7.902], [9.567, 7.525, 5.195], [6.842, 2.643, 6.971], [7.215, 5.778, 10.624], [7.684, 6.838, 15.071], [5.042, 9.932, 11.498], [8.996, 0.347, 12.889], [4.77, 4.529, 10.789], [3.302, 2.009, 17.476], [8.024, 3.567, 10.918], [1.064, 4.407, 11.661], [10.503, 0.871, 13.204], [4.121, 3.52, 14.845], [10.746, 3.162, 24.616], [0.748, 5.903, 17.32], [0.364, 7.467, 20.892], [10.744, 9.853, 23.091], [5.495, 8.734, 22.803], [5.636, 7.671, 18.899], [5.883, 6.593, 20.587], [5.494, 6.012, 22.604], [5.495, 3.483, 22.794], [7.243, 3.163, 24.613], [3.783, 10.081, 20.875], [8.994, 8.738, 22.798], [5.505, 1.036, 20.506], [7.244, 4.601, 23.084], [10.747, 5.969, 24.556], [10.742, 0.719, 24.568], [3.747, 2.144, 20.616], [1.994, 8.733, 22.799], [10.61, 4.746, 20.718], [3.303, 4.766, 21.018], [1.994, 7.26, 24.188], [10.834, 10.101, 20.912], [3.628, 3.79, 19.282], [8.996, 3.488, 22.802], [8.93, 2.82, 19.172], [2.218, 5.349, 18.78], [4.43, 8.461, 17.034], [3.968, 8.836, 19.119], [5.502, 0.762, 22.607], [8.995, 6.015, 22.601], [3.742, 8.409, 24.618], [7.163, -0.206, 20.984], [1.718, 2.784, 19.322], [10.568, 2.067, 20.82], [6.393, 7.255, 17.052], [1.995, 2.014, 24.192], [9.137, 6.438, 20.495], [5.494, 7.262, 24.19], [3.941, 7.413, 20.684], [5.176, 0.049, 18.655], [10.747, 4.599, 23.084], [3.745, 5.966, 24.56], [1.999, 6.01, 22.602], [10.743, 8.41, 24.615], [3.744, 9.847, 23.09], [0.381, 8.864, 19.248], [7.244, 5.969, 24.559], [7.245, 8.411, 24.616], [8.996, 0.768, 22.607], [1.942, 1.118, 20.597], [1.996, 3.481, 22.798], [9.061, -0.165, 18.858], [3.746, 3.16, 24.615], [3.746, 4.599, 23.085], [8.994, 7.265, 24.186], [5.496, 2.015, 24.189], [3.747, 0.718, 24.559], [7.058, 3.948, 19.107], [1.991, 0.761, 22.61], [7.564, 4.993, 20.799], [7.616, 7.582, 20.665], [7.245, 9.853, 23.092], [8.734, 1.052, 20.503], [7.693, 8.766, 17.118], [5.352, 4.898, 19.692], [8.995, 2.015, 24.193], [2.131, 1.794, 14.546], [7.103, 2.29, 20.653], [7.249, 0.72, 24.567], [5.141, 6.216, 15.669], [2.413, 5.712, 16.042], [2.183, 6.421, 20.513], [0.526, 1.482, 17.194], [10.127, 5.697, 15.561], [1.967, 0.831, 17.313], [2.927, 8.683, 13.883], [10.058, 2.541, 15.086], [7.24, 8.272, 13.975], [3.962, 5.02, 15.876], [10.033, 6.878, 18.645], [10.177, 4.473, 10.885], [2.549, 0.072, 12.003], [1.355, 5.966, 12.038], [10.576, 3.442, 19.522], [10.388, 9.023, 17.251], [4.526, 0.861, 15.393], [2.134, 7.92, 18.928], [3.962, 9.302, 15.347], [6.94, 2.145, 16.526], [6.648, 7.692, 12.656], [2.288, 10.089, 16.207], [5.238, 1.448, 17.213], [8.39, 1.982, 15.402], [8.635, 5.08, 13.053], [8.805, 0.466, 16.177], [4.308, 4.425, 17.367], [2.0, -0.072, 18.902], [5.926, 8.958, 14.873], [8.668, 5.343, 14.731]]}, "run_times": ["melt and quench of 2 cells with the learned potential PET-MAD, 64 runs (171 atoms): 2,137 to 6,844 s each on 4 vCPUs (AMD EPYC, Intel Xeon).", "r²SCAN relaxation, 128 runs (171 atoms): 112 to 1,856 s each on 16 vCPUs (AMD EPYC, Intel Xeon).", "HSE06 single point, 4 runs (171 atoms): 634 to 1,281 s each on 16 vCPUs (AMD EPYC, Intel Xeon)."]}